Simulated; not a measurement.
{"formula": "CdZn2Te3", "space_group": "Cc", "property": "band gap", "method": {"name": "HSE06, without phonons or spin–orbit coupling, but for the values that name the coupling", "program": "dft", "known_error": "In our tests on 150 semiconductors to which it gave 1 to 4 eV, HSE06 missed the measured gap by 0.3 eV on average, and was up to about 1 eV too narrow in ionic ones."}, "notes": ["The change that spin–orbit coupling makes to the gap is from HSE06 made self-consistent with it.", "In our tests on 16 gaps under 4 eV, HSE06 with the coupling was 0.2 eV narrower than measured on average, and it can be 1 eV narrower in an ionic crystal."], "structure": {"cell": {"a": 7.614, "b": 13.23, "c": 7.596, "beta": 109.18}, "sites": [["Cd", "4a", 0, 0.086, 0], ["Zn", "4a", 0.0006, 0.4169, 0.0019], ["Zn", "4a", 0.0008, 0.2542, 0.5026], ["Te", "4a", 0.1092, 0.4183, 0.3699], ["Te", "4a", 0.133, 0.2598, 0.8716], ["Te", "4a", 0.1357, 0.0927, 0.3904]], "relaxed_in": "r²SCAN+rVV10", "starting_structure": "a calculated one from the Alexandria database"}, "values": {"band_gap_eV": 2.01, "gap_type": "direct", "valence_top_at": "Γ", "conduction_bottom_at": "Γ", "least_direct_gap_eV": 2.01, "band_gap_with_spin_orbit_eV": 1.71, "least_direct_gap_with_spin_orbit_eV": 1.71}, "ground_state": {"method": "r²SCAN+rVV10", "program": "dft", "energy_above_hull_meV_per_atom": 5, "band_gap_eV": 1.56, "band_gap_with_spin_orbit_eV": 1.29, "magnetic_order": "none"}, "run_times": {"this_property": ["HSE06 single point, 2 runs (12 atoms): 13 s (18 k-points) and 20 s (3×3×3 k-mesh) on 16 vCPUs (AMD EPYC).", "HSE06+SOC single point (12 atoms, 18 k-points): 88 s on 16 vCPUs (AMD EPYC).", "Together these used 32 vCPU-minutes."]}}